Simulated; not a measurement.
{"formula": "SiP", "space_group": "Cmc2_1", "property": "lattice thermal conductivity", "of": {"temperature_K": 300}, "method": {"name": "the phonons' Boltzmann equation with three-phonon, four-phonon and isotope scattering, and wave-like tunnelling between branches, on forces from r²SCAN+rVV10", "program": "The DFT code, phono3py 4.13 and FourPhonon 1.3, with our own scripts for the force constants", "known_error": "In our test of r²SCAN+rVV10 near 300 K on 14 crystals of layers or chains, and none of molecules, it was typically a factor of 1.4 from the measured value, and mostly too high."}, "notes": ["The conductivity is a mean over directions, for the perfect lattice as it is at 0 K, whether or not that survives to this temperature.", "The force constants were fitted to the forces in 70 randomly displaced supercells, with Born charges found by perturbation theory with r²SCAN.", "Across weak bonds the value is the least sure: in three layered crystals, other random supercells moved it by 11 to 24%, and the ratio of the best direction to the worst by up to 37%.", "The strongest bonds set the cubic forces' share, which says little of a loosely held atom.", "The carriers' medians are weighted by the heat that each mode carries, and that of the free path needn't be the product of the other two. These medians follow whichever modes still carry the heat, so more scattering can raise them.", "The carriers' speed along a direction is only its part that way, and the figures that name no direction are of the mean.", "Branches are counted from the lowest at each wavevector.", "The phonons' mesh has 270 wavevectors, and a listed mode's share of the heat is that of all its equivalent wavevectors together. The modes nearest Γ also stand for the longer waves that the mesh misses, so their shares, and those of the lowest frequencies, depend on the mesh.", "The grains' walls are taken to scatter every phonon. The values by axis within one grain have the bulk crystal's tunnelling.", "Wavevectors q are in the reciprocal axes of the conventional cell.", "The remaining notes are on the crystal's structure and ground state.", "The gap in r²SCAN+rVV10 is typically 20 to 30% too narrow, by our tests."], "structure": {"cell": {"a": 3.518, "b": 20.508, "c": 13.829}, "sites": [["Si", "4a", 0, 0.0599, 0], ["Si", "4a", 0, 0.1707, 0.0416], ["Si", "4a", 0, 0.202, 0.6129], ["Si", "4a", 0, 0.205, 0.4438], ["Si", "4a", 0, 0.4326, 0.9288], ["Si", "4a", 0, 0.4356, 0.0981], ["P", "4a", 0, 0.0004, 0.6401], ["P", "4a", 0, 0.1138, 0.3521], ["P", "4a", 0, 0.2311, 0.9018], ["P", "4a", 0, 0.3106, 0.6423], ["P", "4a", 0, 0.3444, 0.1897], ["P", "4a", 0, 0.4589, 0.3993]], "relaxed_in": "r²SCAN+rVV10", "starting_structure": "a measured one from the Crystallography Open Database"}, "values": {"conductivity_W_per_m_K": 42, "conductivity_by_axis_W_per_m_K": {"a": 92, "b": 30, "c": 3.1}, "isotopically_pure_conductivity_W_per_m_K": 43, "conductivity_in_100_nm_grains_W_per_m_K": 14, "conductivity_by_axis_within_one_100_nm_grain_W_per_m_K": {"a": 34, "b": 8.2, "c": 0.89}, "frequency_below_which_heat_is_carried_in_100_nm_grains_cm-1": {"50%": 113, "90%": 206}, "percent_of_heat_by_the_lowest_three_branches_in_100_nm_grains": 26, "lattice_thermal_diffusivity_mm2_per_s": 26, "isochoric_heat_capacity_MJ_per_m3_K": 1.6, "heat_carriers": {"median_free_path_nm": 210, "median_speed_km_per_s": 3.6, "median_lifetime_ps": 40, "percent_of_heat_capacity_that_carries_half_the_heat": 1.6}, "heat_carriers_along_the_best_direction": {"median_speed_km_per_s": 3.4, "median_lifetime_ps": 37, "percent_of_heat_capacity_that_carries_half_the_heat": 1.8}, "heat_carriers_along_the_worst_direction": {"median_speed_km_per_s": 1.7, "median_lifetime_ps": 100, "percent_of_heat_capacity_that_carries_half_the_heat": 0.12}, "frequency_below_which_heat_is_carried_cm-1": {"50%": 71, "90%": 184}, "percent_of_heat_by_frequency_cm-1": {"0 to 50": 24, "50 to 75": 27, "75 to 100": 11, "100 to 125": 15, "125 to 150": 5, "150 to 175": 5, "175 to 200": 7, "200 to 225": 4, "over 225": 2}, "percent_of_heat_by_branch": {"1": 10, "2": 13, "3": 12, "4": 9, "5": 18, "6": 6, "7 to 72": 32}, "modes_that_carry_the_most_heat": [{"branch": 5, "at": "q = (1/15, 0, 1/3)", "equivalent_wavevectors": 4, "frequency_cm-1": 55, "speed_km_per_s": 7.5, "lifetime_ps": 110, "percent_of_heat": 3.9}, {"branch": 4, "at": "q = (0, 1/3, 0)", "equivalent_wavevectors": 2, "frequency_cm-1": 39, "speed_km_per_s": 7.0, "lifetime_ps": 320, "percent_of_heat": 3.7}, {"branch": 5, "at": "q = (1/15, 1/3, 1/3)", "equivalent_wavevectors": 8, "frequency_cm-1": 65, "speed_km_per_s": 6.8, "lifetime_ps": 64, "percent_of_heat": 3.1}, {"branch": 5, "at": "q = (1/15, 0, 0)", "equivalent_wavevectors": 2, "frequency_cm-1": 52, "speed_km_per_s": 7.6, "lifetime_ps": 170, "percent_of_heat": 2.9}, {"branch": 5, "at": "q = (0, 1/3, 1/3)", "equivalent_wavevectors": 4, "frequency_cm-1": 45, "speed_km_per_s": 5.8, "lifetime_ps": 100, "percent_of_heat": 2.3}, {"branch": 2, "at": "q = (1/15, 1/3, 0)", "equivalent_wavevectors": 4, "frequency_cm-1": 39, "speed_km_per_s": 4.6, "lifetime_ps": 210, "percent_of_heat": 2.2}, {"branch": 5, "at": "q = (1/15, 1/3, 0)", "equivalent_wavevectors": 4, "frequency_cm-1": 63, "speed_km_per_s": 7.0, "lifetime_ps": 89, "percent_of_heat": 2.2}, {"branch": 2, "at": "q = (1/15, 0, 0)", "equivalent_wavevectors": 2, "frequency_cm-1": 28, "speed_km_per_s": 4.7, "lifetime_ps": 330, "percent_of_heat": 2.1}], "heat_capacity_weighted_anharmonic_linewidth_percent_of_frequency": 0.36, "cubic_forces_at_classical_thermal_displacements_percent_of_harmonic": 14, "four_phonon_percent_of_heat_carrying_phonons_scattering": 5, "tunnelling_percent_of_conductivity": 0}, "ground_state": {"method": "r²SCAN+rVV10", "program": "dft", "energy_above_hull_meV_per_atom": 0, "magnetic_order": "none"}, "notes_on_the_results": {"notes": ["The conductivity would be 7% higher without four-phonon scattering, and 16% lower in the relaxation-time approximation.", "Our own correction for the longest sound waves, which phono3py's mesh samples poorly, gives 11% of the conductivity.", "By the fitted force constants, the lowest optical mode at Γ is 30 cm⁻¹, moving the atoms mostly along a, with 52% of its kinetic energy on P and 48% on Si; and the lowest mode of the waves that double the cell, at q = (0, 0, 1/2), is 21 cm⁻¹, moving the atoms mostly along a, with 52% of its kinetic energy on P and 48% on Si. Under 40 cm⁻¹ the fit can be off by tens of cm⁻¹, and can hide a weak instability.", "A separate calculation of its harmonic spectrum, by frozen waves, found no imaginary mode at its own wavevectors."]}, "run_times": {"this_property": ["Drawing of randomly displaced supercells: 2 s on 4 vCPUs (Intel Xeon).", "r²SCAN+rVV10 single point, 74 runs: from 9 s (72 atoms, 5 k-points) to 62 s (120 atoms, 12 k-points) on 16 vCPUs (AMD EPYC), summing to 24 min.", "r²SCAN DFPT permittivity and Born charges with their ground state (24 atoms, 40 k-points, further k-points of its own for the field's response): 90 s on 16 vCPUs (AMD EPYC).", "phono3py and FourPhonon, phonon Boltzmann transport with three-phonon scattering and randomly sampled four-phonon processes, after a fit of force constants to given forces (24 atoms, 270 three-phonon q-points): 11 min on 16 vCPUs (AMD EPYC).", "Together these used 9.8 vCPU-hours."]}}